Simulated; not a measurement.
{"material": "amorphous B₂Ti₂O₇ on 4H-SiC", "family": "amorphous insulators on GaN and silicon carbide", "design": {"channel": "4H-SiC", "host": "B", "guest": "Ti", "share": 0.5, "nitrogen": 0}, "what": "one periodic stack of amorphous B₂Ti₂O₇ and 4H-SiC(0001), with two interfaces", "formula": "Ti20B20C120H24O82Si120", "method": "Quenched from the melt with the learned potential PET-MAD, and partly relaxed in r²SCAN with the channel's inner planes held. The barriers use this stack's line-up, HSE06 edges for the channel, and dielectric-dependent PBE0 edges for the vibrating glass. The channel is two mirrored halves, whose backs are capped with hydrogen and face each other across a gap.", "check_against_measurements": {"summary": "Barriers for holes were compared with 18 photoemission values from three groups, mostly of simple oxides on GaN. A change of insulator within one group's values was 0.63 eV off, against 1.03 eV for predicting no change, but among the metal oxides alone it was hardly better than predicting no change. Barriers for electrons failed the same check (1.6 eV off, no better than no change), and oxynitrides, the interface's own dipole and the other properties are unchecked.", "properties": {"barrier for holes": {"bar": "missed, with an error in a change of 0.63 eV, where 0.5 was allowed and predicting no change gives 1.03", "least_change_taken_as_resolved": "0.65 eV"}}, "failed": {"barrier for electrons": "an error in a change of 1.63 eV, against a bar of 0.50 and 1.60 for predicting no change"}}, "known_limit": "Against 12 measured cases on GaN and SiC, ten of this method's conduction edges were within about 0.8 eV, as often high as low. MgO's was about 3 eV too low, and that of an oxide of Al and Ti 1.5 eV too high. So a change in the barrier for electrons between insulators was no better than predicting none.", "caveats": ["By our own rule, a cell is partly crystallised if its cations' strongest Bragg peak is over half a perfect crystal's. Glassy ones have 0.15 to 0.4 of it, and some lie between.", "The hybrid's gaps of these glasses can miss those of real films by about 2 eV either way. Silica's is 9.9 eV against a measured 8.9 (Afanas'ev and Stesmans, 2000), and MgO's barriers on GaN are 2.3 eV for holes and 0.1 for electrons, against a measured 1.2 and 2.8 (Supardan and colleagues, 2019)."], "quench_ps": 13.8, "partly_crystallised": false, "strongest_bragg_peak_of_the_cations": 0.193, "barriers_ev": {"electrons": 1.332, "holes": 1.703}, "r2scan_gap_at_one_k_point_ev": 1.708, "largest_force_left_ev_angstrom": 0.83, "structure_from_learned_potential": {"lattice_angstrom": [[9.228, 5.328, 0.0], [-9.228, 5.328, 0.0], [0.0, 0.0, 45.492]], "sites_fractional": [["Si", 0.0023, 0.5033, 0.6007], ["Si", 0.1702, 0.8376, 0.6016], ["Si", 0.9989, 0.9982, 0.6023], ["Si", 0.1613, 0.3298, 0.6025], ["Si", 0.326, 0.6637, 0.6019], ["Si", 0.3332, 0.1716, 0.6009], ["Si", 0.4945, 0.4952, 0.6022], ["Si", 0.6653, 0.8382, 0.6026], ["Si", 0.4909, 0.9979, 0.6031], ["Si", 0.6672, 0.3328, 0.604], ["Si", 0.836, 0.6676, 0.6046], ["Si", 0.8283, 0.1609, 0.6027], ["C", 0.1662, 0.6698, 0.587], ["C", 0.3319, 0.0042, 0.5876], ["C", 0.1639, 0.1661, 0.5884], ["C", 0.3292, 0.4978, 0.5888], ["C", 0.495, 0.8318, 0.5895], ["C", 0.503, 0.3347, 0.5879], ["C", 0.6651, 0.6669, 0.5912], ["C", 0.8331, 0.9991, 0.5878], ["C", 0.6625, 0.1639, 0.59], ["C", 0.8321, 0.4997, 0.5896], ["C", 0.9998, 0.8322, 0.5891], ["C", 0.9953, 0.3305, 0.589], ["Si", 0.1668, 0.6676, 0.5464], ["Si", 0.3332, 0.0009, 0.5466], ["Si", 0.1659, 0.1665, 0.5469], ["Si", 0.3324, 0.4994, 0.5471], ["Si", 0.499, 0.8331, 0.5474], ["Si", 0.5011, 0.3336, 0.5468], ["Si", 0.6667, 0.6668, 0.548], ["Si", 0.8335, 1.0, 0.5468], ["Si", 0.6656, 0.1662, 0.5477], ["Si", 0.8327, 0.5, 0.5475], ["Si", 0.9997, 0.8328, 0.5473], ["Si", 0.999, 0.3323, 0.5472], ["C", 0.1667, 0.5, 0.5333], ["C", 0.3333, 0.8333, 0.5333], ["C", 0.1667, 1.0, 0.5333], ["C", 0.3333, 0.3333, 0.5333], ["C", 0.5, 0.6667, 0.5333], ["C", 0.5, 0.1667, 0.5333], ["C", 0.6667, 0.5, 0.5333], ["C", 0.8333, 0.8333, 0.5333], ["C", 0.6667, 1.0, 0.5333], ["C", 0.8333, 0.3333, 0.5333], ["C", 0.0, 0.6667, 0.5333], ["C", 0.0, 0.1667, 0.5333], ["Si", 0.1667, 0.5, 0.4917], ["Si", 0.3333, 0.8333, 0.4917], ["Si", 0.1667, 1.0, 0.4917], ["Si", 0.3333, 0.3333, 0.4917], ["Si", 0.5, 0.6667, 0.4917], ["Si", 0.5, 0.1667, 0.4917], ["Si", 0.6667, 0.5, 0.4917], ["Si", 0.8333, 0.8333, 0.4917], ["Si", 0.6667, 1.0, 0.4917], ["Si", 0.8333, 0.3333, 0.4917], ["Si", 0.0, 0.6667, 0.4917], ["Si", 0.0, 0.1667, 0.4917], ["C", 0.1667, 0.6667, 0.4778], ["C", 0.3333, 0.0, 0.4778], ["C", 0.1667, 0.1667, 0.4778], ["C", 0.3333, 0.5, 0.4778], ["C", 0.5, 0.8333, 0.4778], ["C", 0.5, 0.3333, 0.4778], ["C", 0.6667, 0.6667, 0.4778], ["C", 0.8333, 0.0, 0.4778], ["C", 0.6667, 0.1667, 0.4778], ["C", 0.8333, 0.5, 0.4778], ["C", 0.0, 0.8333, 0.4778], ["C", 0.0, 0.3333, 0.4778], ["Si", 0.1667, 0.6667, 0.4363], ["Si", 0.3333, 0.0, 0.4363], ["Si", 0.1667, 0.1667, 0.4363], ["Si", 0.3333, 0.5, 0.4363], ["Si", 0.5, 0.8333, 0.4363], ["Si", 0.5, 0.3333, 0.4363], ["Si", 0.6667, 0.6667, 0.4363], ["Si", 0.8333, 0.0, 0.4363], ["Si", 0.6667, 0.1667, 0.4363], ["Si", 0.8333, 0.5, 0.4363], ["Si", 0.0, 0.8333, 0.4363], ["Si", 0.0, 0.3333, 0.4363], ["C", 1.0, 0.5, 0.4226], ["C", 0.1667, 0.8333, 0.4226], ["C", 0.0, 0.0, 0.4226], ["C", 0.1667, 0.3333, 0.4226], ["C", 0.3333, 0.6667, 0.4226], ["C", 0.3333, 0.1667, 0.4226], ["C", 0.5, 0.5, 0.4226], ["C", 0.6667, 0.8333, 0.4226], ["C", 0.5, 1.0, 0.4226], ["C", 0.6667, 0.3333, 0.4226], ["C", 0.8333, 0.6667, 0.4226], ["C", 0.8333, 0.1667, 0.4226], ["Si", 1.0, 0.5, 0.381], ["Si", 0.1667, 0.8333, 0.381], ["Si", 0.0, 0.0, 0.381], ["Si", 0.1667, 0.3333, 0.381], ["Si", 0.3333, 0.6667, 0.381], ["Si", 0.3333, 0.1667, 0.381], ["Si", 0.5, 0.5, 0.381], ["Si", 0.6667, 0.8333, 0.381], ["Si", 0.5, 1.0, 0.381], ["Si", 0.6667, 0.3333, 0.381], ["Si", 0.8333, 0.6667, 0.381], ["Si", 0.8333, 0.1667, 0.381], ["C", 0.1667, 0.6667, 0.3671], ["C", 0.3333, 0.0, 0.3671], ["C", 0.1667, 0.1667, 0.3671], ["C", 0.3333, 0.5, 0.3671], ["C", 0.5, 0.8333, 0.3671], ["C", 0.5, 0.3333, 0.3671], ["C", 0.6667, 0.6667, 0.3671], ["C", 0.8333, 0.0, 0.3671], ["C", 0.6667, 0.1667, 0.3671], ["C", 0.8333, 0.5, 0.3671], ["C", 0.0, 0.8333, 0.3671], ["C", 0.0, 0.3333, 0.3671], ["H", 0.1667, 0.6667, 0.3436], ["H", 0.3333, 0.0, 0.3436], ["H", 0.1667, 0.1667, 0.3436], ["H", 0.3333, 0.5, 0.3436], ["H", 0.5, 0.8333, 0.3436], ["H", 0.5, 0.3333, 0.3436], ["H", 0.6667, 0.6667, 0.3436], ["H", 0.8333, 0.0, 0.3436], ["H", 0.6667, 0.1667, 0.3436], ["H", 0.8333, 0.5, 0.3436], ["H", 0.0, 0.8333, 0.3436], ["H", 0.0, 0.3333, 0.3436], ["Si", 0.9963, 0.4982, 0.0003], ["Si", 0.1593, 0.834, 0.9995], ["Si", 0.0006, 0.9981, 0.0014], ["Si", 0.1661, 0.3378, 0.0017], ["Si", 0.3283, 0.6652, 0.9999], ["Si", 0.3323, 0.1711, 0.0009], ["Si", 0.4937, 0.4981, 0.9991], ["Si", 0.67, 0.8343, 0.9994], ["Si", 0.5004, 0.0004, 0.0064], ["Si", 0.667, 0.3378, 0.9996], ["Si", 0.8314, 0.662, 0.0002], ["Si", 0.8428, 0.1716, 0.9979], ["C", 0.1632, 0.669, 0.013], ["C", 0.3318, 0.0004, 0.0128], ["C", 0.1655, 0.1678, 0.0147], ["C", 0.333, 0.5034, 0.0149], ["C", 0.5002, 0.8329, 0.0131], ["C", 0.4999, 0.3344, 0.0139], ["C", 0.6642, 0.665, 0.0127], ["C", 0.8345, 0.0022, 0.0131], ["C", 0.6695, 0.1682, 0.0118], ["C", 0.8321, 0.4984, 0.015], ["C", 0.9962, 0.8307, 0.015], ["C", 0.9995, 0.3353, 0.0148], ["Si", 0.1652, 0.6665, 0.055], ["Si", 0.3326, 0.9999, 0.0558], ["Si", 0.1665, 0.1673, 0.0557], ["Si", 0.3334, 0.5006, 0.0556], ["Si", 0.5002, 0.8326, 0.0557], ["Si", 0.5002, 0.3344, 0.0553], ["Si", 0.6663, 0.6661, 0.0548], ["Si", 0.834, 0.0007, 0.055], ["Si", 0.6681, 0.1676, 0.0553], ["Si", 0.8332, 0.4999, 0.0557], ["Si", 0.9989, 0.8321, 0.0558], ["Si", 0.9998, 0.3336, 0.0556], ["C", 0.1667, 0.5, 0.0691], ["C", 0.3333, 0.8333, 0.0691], ["C", 0.1667, 1.0, 0.0691], ["C", 0.3333, 0.3333, 0.0691], ["C", 0.5, 0.6667, 0.0691], ["C", 0.5, 0.1667, 0.0691], ["C", 0.6667, 0.5, 0.0691], ["C", 0.8333, 0.8333, 0.0691], ["C", 0.6667, 1.0, 0.0691], ["C", 0.8333, 0.3333, 0.0691], ["C", 0.0, 0.6667, 0.0691], ["C", 0.0, 0.1667, 0.0691], ["Si", 0.1667, 0.5, 0.1107], ["Si", 0.3333, 0.8333, 0.1107], ["Si", 0.1667, 1.0, 0.1107], ["Si", 0.3333, 0.3333, 0.1107], ["Si", 0.5, 0.6667, 0.1107], ["Si", 0.5, 0.1667, 0.1107], ["Si", 0.6667, 0.5, 0.1107], ["Si", 0.8333, 0.8333, 0.1107], ["Si", 0.6667, 1.0, 0.1107], ["Si", 0.8333, 0.3333, 0.1107], ["Si", 0.0, 0.6667, 0.1107], ["Si", 0.0, 0.1667, 0.1107], ["C", 0.1667, 0.6667, 0.1246], ["C", 0.3333, 0.0, 0.1246], ["C", 0.1667, 0.1667, 0.1246], ["C", 0.3333, 0.5, 0.1246], ["C", 0.5, 0.8333, 0.1246], ["C", 0.5, 0.3333, 0.1246], ["C", 0.6667, 0.6667, 0.1246], ["C", 0.8333, 0.0, 0.1246], ["C", 0.6667, 0.1667, 0.1246], ["C", 0.8333, 0.5, 0.1246], ["C", 0.0, 0.8333, 0.1246], ["C", 0.0, 0.3333, 0.1246], ["Si", 0.1667, 0.6667, 0.1661], ["Si", 0.3333, 0.0, 0.1661], ["Si", 0.1667, 0.1667, 0.1661], ["Si", 0.3333, 0.5, 0.1661], ["Si", 0.5, 0.8333, 0.1661], ["Si", 0.5, 0.3333, 0.1661], ["Si", 0.6667, 0.6667, 0.1661], ["Si", 0.8333, 0.0, 0.1661], ["Si", 0.6667, 0.1667, 0.1661], ["Si", 0.8333, 0.5, 0.1661], ["Si", 0.0, 0.8333, 0.1661], ["Si", 0.0, 0.3333, 0.1661], ["C", 1.0, 0.5, 0.1798], ["C", 0.1667, 0.8333, 0.1798], ["C", 0.0, 0.0, 0.1798], ["C", 0.1667, 0.3333, 0.1798], ["C", 0.3333, 0.6667, 0.1798], ["C", 0.3333, 0.1667, 0.1798], ["C", 0.5, 0.5, 0.1798], ["C", 0.6667, 0.8333, 0.1798], ["C", 0.5, 1.0, 0.1798], ["C", 0.6667, 0.3333, 0.1798], ["C", 0.8333, 0.6667, 0.1798], ["C", 0.8333, 0.1667, 0.1798], ["Si", 1.0, 0.5, 0.2214], ["Si", 0.1667, 0.8333, 0.2214], ["Si", 0.0, 0.0, 0.2214], ["Si", 0.1667, 0.3333, 0.2214], ["Si", 0.3333, 0.6667, 0.2214], ["Si", 0.3333, 0.1667, 0.2214], ["Si", 0.5, 0.5, 0.2214], ["Si", 0.6667, 0.8333, 0.2214], ["Si", 0.5, 1.0, 0.2214], ["Si", 0.6667, 0.3333, 0.2214], ["Si", 0.8333, 0.6667, 0.2214], ["Si", 0.8333, 0.1667, 0.2214], ["C", 0.1667, 0.6667, 0.2353], ["C", 0.3333, 0.0, 0.2353], ["C", 0.1667, 0.1667, 0.2353], ["C", 0.3333, 0.5, 0.2353], ["C", 0.5, 0.8333, 0.2353], ["C", 0.5, 0.3333, 0.2353], ["C", 0.6667, 0.6667, 0.2353], ["C", 0.8333, 0.0, 0.2353], ["C", 0.6667, 0.1667, 0.2353], ["C", 0.8333, 0.5, 0.2353], ["C", 0.0, 0.8333, 0.2353], ["C", 0.0, 0.3333, 0.2353], ["H", 0.1667, 0.6667, 0.2588], ["H", 0.3333, 0.0, 0.2588], ["H", 0.1667, 0.1667, 0.2588], ["H", 0.3333, 0.5, 0.2588], ["H", 0.5, 0.8333, 0.2588], ["H", 0.5, 0.3333, 0.2588], ["H", 0.6667, 0.6667, 0.2588], ["H", 0.8333, 0.0, 0.2588], ["H", 0.6667, 0.1667, 0.2588], ["H", 0.8333, 0.5, 0.2588], ["H", 0.0, 0.8333, 0.2588], ["H", 0.0, 0.3333, 0.2588], ["Ti", 0.0612, 0.9524, 0.8236], ["O", 0.0008, 0.9948, 0.6379], ["O", 0.3199, 0.9466, 0.6822], ["Ti", 0.0348, 0.5602, 0.7112], ["Ti", 0.09, 0.7788, 0.8913], ["B", 0.5742, 0.8329, 0.7917], ["O", 0.6817, 0.8367, 0.9643], ["O", 0.9563, 0.6208, 0.6816], ["O", 0.8285, 0.7449, 0.7531], ["O", 0.1237, 0.248, 0.6881], ["Ti", 0.1075, 0.2797, 0.8373], ["O", 0.0563, 0.5915, 0.8714], ["O", 0.5622, 0.548, 0.89], ["O", 0.1301, 0.2127, 0.7399], ["O", 0.421, 0.3204, 0.9119], ["O", 0.149, 0.8586, 0.9638], ["O", 0.7083, 0.8348, 0.9131], ["Ti", 0.032, 0.1913, 0.7745], ["O", 0.2459, 0.902, 0.7518], ["O", 0.1002, 0.96, 0.9206], ["B", 0.7758, 0.0014, 0.6513], ["Ti", 0.7327, 0.6878, 0.8267], ["O", 0.8164, 0.134, 0.6387], ["B", 0.6793, 0.3421, 0.7214], ["O", 0.1978, 0.9481, 0.8013], ["O", 0.5068, 0.327, 0.6746], ["B", 0.0597, 0.0675, 0.9109], ["B", 0.6418, 0.8524, 0.9363], ["O", 0.6855, 0.7833, 0.789], ["O", 0.9798, 0.3703, 0.7258], ["B", 0.9358, 0.9417, 0.665], ["O", 0.8486, 0.1718, 0.7596], ["O", 0.8456, 0.9894, 0.6754], ["B", 0.5517, 0.4288, 0.9024], ["O", 0.196, 0.8541, 0.6374], ["B", 0.3254, 0.9304, 0.653], ["O", 0.2635, 0.4855, 0.8434], ["O", 0.4631, 0.4733, 0.964], ["O", 0.1456, 0.475, 0.6749], ["O", 0.4332, 0.038, 0.7865], ["O", 0.4304, 0.4677, 0.7705], ["Ti", 0.3802, 0.524, 0.8071], ["Ti", 0.7724, 0.9193, 0.8758], ["O", 0.7116, 0.3267, 0.6927], ["O", 0.0126, 0.9844, 0.9658], ["O", 0.9261, 0.7606, 0.8087], ["O", 0.7155, 0.5287, 0.7924], ["B", 0.5461, 0.8079, 0.7356], ["O", 0.9617, 0.6007, 0.7424], ["O", 0.0988, 0.874, 0.8602], ["O", 0.0549, 0.3277, 0.8749], ["O", 0.1466, 0.1406, 0.8424], ["O", 0.8369, 0.6424, 0.9648], ["B", 0.089, 0.9333, 0.9506], ["B", 0.5222, 0.6428, 0.8798], ["O", 0.6827, 0.2311, 0.8023], ["B", 0.1389, 0.3448, 0.6674], ["O", 0.6329, 0.9673, 0.8077], ["O", 0.6048, 0.714, 0.7383], ["O", 0.6026, 0.4048, 0.73], ["B", 0.8641, 0.2829, 0.7417], ["Ti", 0.1792, 0.5133, 0.8771], ["O", 0.1532, 0.3216, 0.6383], ["O", 0.5638, 0.8846, 0.7615], ["O", 0.9168, 0.6441, 0.9094], ["B", 0.1905, 0.2889, 0.7153], ["O", 0.6122, 0.7384, 0.8592], ["Ti", 0.0105, 0.3442, 0.9363], ["O", 0.6776, 0.3325, 0.6401], ["B", 0.9256, 0.7109, 0.667], ["B", 0.634, 0.3292, 0.6689], ["O", 0.3213, 0.1737, 0.9652], ["B", 0.1598, 0.5519, 0.6492], ["Ti", 0.7396, 0.1302, 0.8303], ["O", 0.9553, 0.0293, 0.8916], ["O", 0.6748, 0.4176, 0.9059], ["Ti", 0.8432, 0.4754, 0.8775], ["O", 0.6767, 0.872, 0.638], ["O", 0.4388, 0.7126, 0.8003], ["O", 0.5265, 0.8748, 0.933], ["O", 0.8732, 0.1936, 0.9627], ["O", 0.9235, 0.1959, 0.8199], ["O", 0.1696, 0.3508, 0.9663], ["O", 0.1259, 0.2026, 0.9233], ["Ti", 0.3127, 0.3121, 0.9429], ["O", 0.8498, 0.6708, 0.6401], ["O", 0.1788, 0.3425, 0.7976], ["Ti", 0.8213, 0.4947, 0.9397], ["O", 0.5306, 0.5342, 0.825], ["O", 0.0314, 0.5162, 0.636], ["O", 0.5141, 0.0617, 0.733], ["O", 0.4729, 0.4608, 0.6378], ["O", 0.2147, 0.6917, 0.7162], ["O", 0.9391, 0.512, 0.7998], ["Ti", 0.9002, 0.6442, 0.7757], ["Ti", 0.6003, 0.0898, 0.7678], ["O", 0.8539, 0.8789, 0.8425], ["O", 0.2948, 0.6428, 0.6378], ["O", 0.4589, 0.987, 0.6387], ["O", 0.3449, 0.1968, 0.6368], ["O", 0.2547, 0.8007, 0.9095], ["O", 0.9839, 0.4856, 0.9641], ["O", 0.3294, 0.4071, 0.7146], ["O", 0.0085, 0.0354, 0.7903], ["O", 0.7876, 0.3237, 0.853], ["O", 0.9531, 0.8404, 0.6793], ["B", 0.2895, 0.9617, 0.7789], ["O", 0.7816, 0.5591, 0.8498], ["Ti", 0.3473, 0.7185, 0.9254], ["Ti", 0.4928, 0.4903, 0.7355], ["Ti", 0.3484, 0.8912, 0.7183], ["O", 0.6795, 0.3509, 0.9642], ["O", 0.1795, 0.5051, 0.9198], ["O", 0.7134, 0.0444, 0.8666], ["Ti", 0.7705, 0.42, 0.8159], ["B", 0.7156, 0.7533, 0.761], ["O", 0.4837, 0.8198, 0.7121], ["B", 0.4359, 0.328, 0.6497], ["O", 0.7392, 0.2972, 0.7435], ["O", 0.8853, 0.3788, 0.9156], ["O", 0.4023, 0.6475, 0.8907], ["O", 0.3219, 0.6704, 0.965]]}, "structure_after_r2scan": {"lattice_angstrom": [[9.228, 5.328, 0.0], [-9.228, 5.328, 0.0], [0.0, 0.0, 45.492]], "sites_fractional": [["Si", 0.0045, 0.5045, 0.6012], ["Si", 0.1731, 0.8392, 0.602], ["Si", 0.0007, 0.9983, 0.6023], ["Si", 0.1631, 0.3307, 0.6023], ["Si", 0.3289, 0.6648, 0.6014], ["Si", 0.3349, 0.1723, 0.6007], ["Si", 0.4962, 0.4958, 0.6022], ["Si", 0.6671, 0.8387, 0.6025], ["Si", 0.4942, 0.9991, 0.602], ["Si", 0.6693, 0.3318, 0.6037], ["Si", 0.8368, 0.6673, 0.6044], ["Si", 0.8301, 0.1618, 0.6024], ["C", 0.168, 0.671, 0.5872], ["C", 0.3337, 0.0051, 0.5873], ["C", 0.165, 0.1663, 0.5884], ["C", 0.3313, 0.4986, 0.5886], ["C", 0.4975, 0.8324, 0.5891], ["C", 0.5049, 0.3354, 0.5878], ["C", 0.6665, 0.6674, 0.5912], ["C", 0.835, 0.9996, 0.5878], ["C", 0.6649, 0.1645, 0.5893], ["C", 0.834, 0.5, 0.5898], ["C", 0.0015, 0.8323, 0.5893], ["C", 0.997, 0.3318, 0.5891], ["Si", 0.1669, 0.6678, 0.5465], ["Si", 0.3333, 0.001, 0.5466], ["Si", 0.166, 0.1664, 0.547], ["Si", 0.3328, 0.4995, 0.5471], ["Si", 0.4993, 0.833, 0.5473], ["Si", 0.5015, 0.3336, 0.5469], ["Si", 0.6668, 0.6668, 0.5481], ["Si", 0.8339, 0.9999, 0.5469], ["Si", 0.6661, 0.1663, 0.5474], ["Si", 0.8332, 0.5, 0.5476], ["Si", 0.0002, 0.8327, 0.5475], ["Si", 0.9992, 0.3326, 0.5473], ["C", 0.1667, 0.5, 0.5333], ["C", 0.3333, 0.8333, 0.5333], ["C", 0.1667, 1.0, 0.5333], ["C", 0.3333, 0.3333, 0.5333], ["C", 0.5, 0.6667, 0.5333], ["C", 0.5, 0.1667, 0.5333], ["C", 0.6667, 0.5, 0.5333], ["C", 0.8333, 0.8333, 0.5333], ["C", 0.6667, 1.0, 0.5333], ["C", 0.8333, 0.3333, 0.5333], ["C", 0.0, 0.6667, 0.5333], ["C", 0.0, 0.1667, 0.5333], ["Si", 0.1667, 0.5, 0.4917], ["Si", 0.3333, 0.8333, 0.4917], ["Si", 0.1667, 1.0, 0.4917], ["Si", 0.3333, 0.3333, 0.4917], ["Si", 0.5, 0.6667, 0.4917], ["Si", 0.5, 0.1667, 0.4917], ["Si", 0.6667, 0.5, 0.4917], ["Si", 0.8333, 0.8333, 0.4917], ["Si", 0.6667, 1.0, 0.4917], ["Si", 0.8333, 0.3333, 0.4917], ["Si", 0.0, 0.6667, 0.4917], ["Si", 0.0, 0.1667, 0.4917], ["C", 0.1667, 0.6667, 0.4778], ["C", 0.3333, 0.0, 0.4778], ["C", 0.1667, 0.1667, 0.4778], ["C", 0.3333, 0.5, 0.4778], ["C", 0.5, 0.8333, 0.4778], ["C", 0.5, 0.3333, 0.4778], ["C", 0.6667, 0.6667, 0.4778], ["C", 0.8333, 0.0, 0.4778], ["C", 0.6667, 0.1667, 0.4778], ["C", 0.8333, 0.5, 0.4778], ["C", 0.0, 0.8333, 0.4778], ["C", 0.0, 0.3333, 0.4778], ["Si", 0.1667, 0.6667, 0.4363], ["Si", 0.3333, 0.0, 0.4363], ["Si", 0.1667, 0.1667, 0.4363], ["Si", 0.3333, 0.5, 0.4363], ["Si", 0.5, 0.8333, 0.4363], ["Si", 0.5, 0.3333, 0.4363], ["Si", 0.6667, 0.6667, 0.4363], ["Si", 0.8333, 0.0, 0.4363], ["Si", 0.6667, 0.1667, 0.4363], ["Si", 0.8333, 0.5, 0.4363], ["Si", 0.0, 0.8333, 0.4363], ["Si", 0.0, 0.3333, 0.4363], ["C", 1.0, 0.5, 0.4226], ["C", 0.1667, 0.8333, 0.4226], ["C", 0.0, 0.0, 0.4226], ["C", 0.1667, 0.3333, 0.4226], ["C", 0.3333, 0.6667, 0.4226], ["C", 0.3333, 0.1667, 0.4226], ["C", 0.5, 0.5, 0.4226], ["C", 0.6667, 0.8333, 0.4226], ["C", 0.5, 1.0, 0.4226], ["C", 0.6667, 0.3333, 0.4226], ["C", 0.8333, 0.6667, 0.4226], ["C", 0.8333, 0.1667, 0.4226], ["Si", 1.0, 0.5, 0.381], ["Si", 0.1667, 0.8333, 0.381], ["Si", 0.0, 0.0, 0.381], ["Si", 0.1667, 0.3333, 0.381], ["Si", 0.3333, 0.6667, 0.381], ["Si", 0.3333, 0.1667, 0.381], ["Si", 0.5, 0.5, 0.381], ["Si", 0.6667, 0.8333, 0.381], ["Si", 0.5, 1.0, 0.381], ["Si", 0.6667, 0.3333, 0.381], ["Si", 0.8333, 0.6667, 0.381], ["Si", 0.8333, 0.1667, 0.381], ["C", 0.1667, 0.6667, 0.3671], ["C", 0.3333, 0.0, 0.3671], ["C", 0.1667, 0.1667, 0.3671], ["C", 0.3333, 0.5, 0.3671], ["C", 0.5, 0.8333, 0.3671], ["C", 0.5, 0.3333, 0.3671], ["C", 0.6667, 0.6667, 0.3671], ["C", 0.8333, 0.0, 0.3671], ["C", 0.6667, 0.1667, 0.3671], ["C", 0.8333, 0.5, 0.3671], ["C", 0.0, 0.8333, 0.3671], ["C", 0.0, 0.3333, 0.3671], ["H", 0.1667, 0.6667, 0.3436], ["H", 0.3333, 0.0, 0.3436], ["H", 0.1667, 0.1667, 0.3436], ["H", 0.3333, 0.5, 0.3436], ["H", 0.5, 0.8333, 0.3436], ["H", 0.5, 0.3333, 0.3436], ["H", 0.6667, 0.6667, 0.3436], ["H", 0.8333, 0.0, 0.3436], ["H", 0.6667, 0.1667, 0.3436], ["H", 0.8333, 0.5, 0.3436], ["H", 0.0, 0.8333, 0.3436], ["H", 0.0, 0.3333, 0.3436], ["Si", 0.9974, 0.4984, 0.001], ["Si", 0.1611, 0.8319, 0.9998], ["Si", 0.0031, 0.9967, 0.0003], ["Si", 0.1675, 0.3356, 0.0006], ["Si", 0.3302, 0.6658, 0.9999], ["Si", 0.3351, 0.1708, 0.9999], ["Si", 0.4946, 0.4974, 0.9988], ["Si", 0.6713, 0.8335, 0.9993], ["Si", 0.5011, 0.9997, 0.0064], ["Si", 0.6676, 0.3368, 0.9993], ["Si", 0.8317, 0.6617, 0.9997], ["Si", 0.8423, 0.1692, 0.9982], ["C", 0.1647, 0.6677, 0.0134], ["C", 0.3326, 0.9997, 0.0128], ["C", 0.1672, 0.1669, 0.0139], ["C", 0.3329, 0.502, 0.0143], ["C", 0.5017, 0.8328, 0.0133], ["C", 0.501, 0.334, 0.0138], ["C", 0.6649, 0.6643, 0.0127], ["C", 0.8367, 0.0009, 0.0129], ["C", 0.6699, 0.1674, 0.012], ["C", 0.8327, 0.4983, 0.0148], ["C", 0.9971, 0.8296, 0.0147], ["C", 0.0013, 0.3346, 0.0145], ["Si", 0.1654, 0.6663, 0.0551], ["Si", 0.3326, 1.0, 0.0557], ["Si", 0.1667, 0.1671, 0.0552], ["Si", 0.3331, 0.5002, 0.0552], ["Si", 0.5004, 0.8326, 0.0557], ["Si", 0.5003, 0.3342, 0.055], ["Si", 0.6663, 0.6658, 0.0546], ["Si", 0.8347, 0.0005, 0.0547], ["Si", 0.668, 0.1674, 0.0553], ["Si", 0.833, 0.5, 0.0555], ["Si", 0.9987, 0.8318, 0.0555], ["Si", 0.0004, 0.3334, 0.0554], ["C", 0.1667, 0.5, 0.0691], ["C", 0.3333, 0.8333, 0.0691], ["C", 0.1667, 1.0, 0.0691], ["C", 0.3333, 0.3333, 0.0691], ["C", 0.5, 0.6667, 0.0691], ["C", 0.5, 0.1667, 0.0691], ["C", 0.6667, 0.5, 0.0691], ["C", 0.8333, 0.8333, 0.0691], ["C", 0.6667, 1.0, 0.0691], ["C", 0.8333, 0.3333, 0.0691], ["C", 0.0, 0.6667, 0.0691], ["C", 0.0, 0.1667, 0.0691], ["Si", 0.1667, 0.5, 0.1107], ["Si", 0.3333, 0.8333, 0.1107], ["Si", 0.1667, 1.0, 0.1107], ["Si", 0.3333, 0.3333, 0.1107], ["Si", 0.5, 0.6667, 0.1107], ["Si", 0.5, 0.1667, 0.1107], ["Si", 0.6667, 0.5, 0.1107], ["Si", 0.8333, 0.8333, 0.1107], ["Si", 0.6667, 1.0, 0.1107], ["Si", 0.8333, 0.3333, 0.1107], ["Si", 0.0, 0.6667, 0.1107], ["Si", 0.0, 0.1667, 0.1107], ["C", 0.1667, 0.6667, 0.1246], ["C", 0.3333, 0.0, 0.1246], ["C", 0.1667, 0.1667, 0.1246], ["C", 0.3333, 0.5, 0.1246], ["C", 0.5, 0.8333, 0.1246], ["C", 0.5, 0.3333, 0.1246], ["C", 0.6667, 0.6667, 0.1246], ["C", 0.8333, 0.0, 0.1246], ["C", 0.6667, 0.1667, 0.1246], ["C", 0.8333, 0.5, 0.1246], ["C", 0.0, 0.8333, 0.1246], ["C", 0.0, 0.3333, 0.1246], ["Si", 0.1667, 0.6667, 0.1661], ["Si", 0.3333, 0.0, 0.1661], ["Si", 0.1667, 0.1667, 0.1661], ["Si", 0.3333, 0.5, 0.1661], ["Si", 0.5, 0.8333, 0.1661], ["Si", 0.5, 0.3333, 0.1661], ["Si", 0.6667, 0.6667, 0.1661], ["Si", 0.8333, 0.0, 0.1661], ["Si", 0.6667, 0.1667, 0.1661], ["Si", 0.8333, 0.5, 0.1661], ["Si", 0.0, 0.8333, 0.1661], ["Si", 0.0, 0.3333, 0.1661], ["C", 1.0, 0.5, 0.1798], ["C", 0.1667, 0.8333, 0.1798], ["C", 0.0, 0.0, 0.1798], ["C", 0.1667, 0.3333, 0.1798], ["C", 0.3333, 0.6667, 0.1798], ["C", 0.3333, 0.1667, 0.1798], ["C", 0.5, 0.5, 0.1798], ["C", 0.6667, 0.8333, 0.1798], ["C", 0.5, 1.0, 0.1798], ["C", 0.6667, 0.3333, 0.1798], ["C", 0.8333, 0.6667, 0.1798], ["C", 0.8333, 0.1667, 0.1798], ["Si", 1.0, 0.5, 0.2214], ["Si", 0.1667, 0.8333, 0.2214], ["Si", 0.0, 0.0, 0.2214], ["Si", 0.1667, 0.3333, 0.2214], ["Si", 0.3333, 0.6667, 0.2214], ["Si", 0.3333, 0.1667, 0.2214], ["Si", 0.5, 0.5, 0.2214], ["Si", 0.6667, 0.8333, 0.2214], ["Si", 0.5, 1.0, 0.2214], ["Si", 0.6667, 0.3333, 0.2214], ["Si", 0.8333, 0.6667, 0.2214], ["Si", 0.8333, 0.1667, 0.2214], ["C", 0.1667, 0.6667, 0.2353], ["C", 0.3333, 0.0, 0.2353], ["C", 0.1667, 0.1667, 0.2353], ["C", 0.3333, 0.5, 0.2353], ["C", 0.5, 0.8333, 0.2353], ["C", 0.5, 0.3333, 0.2353], ["C", 0.6667, 0.6667, 0.2353], ["C", 0.8333, 0.0, 0.2353], ["C", 0.6667, 0.1667, 0.2353], ["C", 0.8333, 0.5, 0.2353], ["C", 0.0, 0.8333, 0.2353], ["C", 0.0, 0.3333, 0.2353], ["H", 0.1667, 0.6667, 0.2588], ["H", 0.3333, 0.0, 0.2588], ["H", 0.1667, 0.1667, 0.2588], ["H", 0.3333, 0.5, 0.2588], ["H", 0.5, 0.8333, 0.2588], ["H", 0.5, 0.3333, 0.2588], ["H", 0.6667, 0.6667, 0.2588], ["H", 0.8333, 0.0, 0.2588], ["H", 0.6667, 0.1667, 0.2588], ["H", 0.8333, 0.5, 0.2588], ["H", 0.0, 0.8333, 0.2588], ["H", 0.0, 0.3333, 0.2588], ["Ti", 0.0821, 0.945, 0.8204], ["O", 0.0032, 0.9936, 0.638], ["O", 0.3439, 0.9895, 0.6804], ["Ti", 0.0538, 0.5841, 0.7103], ["Ti", 0.1063, 0.7697, 0.8895], ["B", 0.6033, 0.8333, 0.7884], ["O", 0.6831, 0.8371, 0.9645], ["O", 0.9362, 0.6084, 0.6833], ["O", 0.7633, 0.6419, 0.748], ["O", 0.1544, 0.2616, 0.6876], ["Ti", 0.1336, 0.274, 0.8353], ["O", 0.0688, 0.5781, 0.871], ["O", 0.6079, 0.5747, 0.888], ["O", 0.153, 0.219, 0.7388], ["O", 0.4364, 0.3484, 0.9097], ["O", 0.1523, 0.8498, 0.9639], ["O", 0.7706, 0.8668, 0.916], ["Ti", 0.0543, 0.1913, 0.7732], ["O", 0.2793, 0.93, 0.7476], ["O", 0.1013, 0.9369, 0.9198], ["B", 0.7786, 0.0032, 0.6511], ["Ti", 0.7556, 0.6657, 0.824], ["O", 0.8182, 0.1347, 0.6383], ["B", 0.6591, 0.2895, 0.7212], ["O", 0.2219, 0.9481, 0.7985], ["O", 0.5139, 0.3274, 0.6738], ["B", 0.0779, 0.0516, 0.9079], ["B", 0.6666, 0.8498, 0.9345], ["O", 0.705, 0.7762, 0.7835], ["O", 0.0092, 0.3989, 0.7267], ["B", 0.9369, 0.9409, 0.6649], ["O", 0.8772, 0.1856, 0.7577], ["O", 0.8502, 0.9928, 0.6753], ["B", 0.5722, 0.4464, 0.9009], ["O", 0.2043, 0.8615, 0.6379], ["B", 0.3365, 0.9478, 0.6522], ["O", 0.2777, 0.4883, 0.8411], ["O", 0.4653, 0.4736, 0.9638], ["O", 0.1572, 0.4801, 0.6746], ["O", 0.4593, 0.0289, 0.7847], ["O", 0.464, 0.4733, 0.7712], ["Ti", 0.4017, 0.5324, 0.8057], ["Ti", 0.7955, 0.913, 0.8753], ["O", 0.6993, 0.2908, 0.6919], ["O", 0.0199, 0.9802, 0.9649], ["O", 0.9431, 0.7545, 0.8009], ["O", 0.7201, 0.5054, 0.796], ["B", 0.5621, 0.8181, 0.7326], ["O", 0.0244, 0.6557, 0.7433], ["O", 0.1097, 0.8555, 0.8569], ["O", 0.0806, 0.3133, 0.8736], ["O", 0.1735, 0.1327, 0.8378], ["O", 0.8344, 0.6426, 0.9641], ["B", 0.0909, 0.9216, 0.9501], ["B", 0.5318, 0.6465, 0.8835], ["O", 0.7027, 0.2208, 0.8027], ["B", 0.1549, 0.3529, 0.6672], ["O", 0.6675, 0.9594, 0.8068], ["O", 0.607, 0.7145, 0.7337], ["O", 0.5712, 0.3412, 0.7303], ["B", 0.8929, 0.3015, 0.7414], ["Ti", 0.1929, 0.4985, 0.8765], ["O", 0.1557, 0.3231, 0.6379], ["O", 0.5962, 0.8976, 0.7587], ["O", 0.9364, 0.6358, 0.9095], ["B", 0.2195, 0.3004, 0.715], ["O", 0.5952, 0.7697, 0.8687], ["Ti", 0.0086, 0.353, 0.9393], ["O", 0.6805, 0.3261, 0.6398], ["B", 0.9155, 0.7037, 0.6675], ["B", 0.6328, 0.3138, 0.6685], ["O", 0.3321, 0.1748, 0.9641], ["B", 0.1674, 0.5564, 0.6492], ["Ti", 0.7664, 0.1204, 0.8291], ["O", 0.9933, 0.02, 0.8848], ["O", 0.6853, 0.4193, 0.9054], ["Ti", 0.8609, 0.4637, 0.8784], ["O", 0.6805, 0.8734, 0.6379], ["O", 0.4614, 0.7161, 0.7955], ["O", 0.54, 0.8426, 0.9263], ["O", 0.8701, 0.1913, 0.9631], ["O", 0.9527, 0.1971, 0.8175], ["O", 0.1689, 0.3415, 0.9647], ["O", 0.1498, 0.1832, 0.9209], ["Ti", 0.3196, 0.3105, 0.9413], ["O", 0.8476, 0.6667, 0.64], ["O", 0.2056, 0.3417, 0.7959], ["Ti", 0.8212, 0.4962, 0.9395], ["O", 0.555, 0.5612, 0.8269], ["O", 0.0378, 0.5217, 0.6365], ["O", 0.5527, 0.0896, 0.7307], ["O", 0.4748, 0.4613, 0.6378], ["O", 0.23, 0.7259, 0.7048], ["O", 0.9516, 0.4939, 0.7951], ["Ti", 0.9038, 0.6181, 0.7735], ["Ti", 0.629, 0.0959, 0.7658], ["O", 0.856, 0.8482, 0.8408], ["O", 0.3011, 0.6461, 0.6373], ["O", 0.4668, 0.9914, 0.6376], ["O", 0.3484, 0.1983, 0.6365], ["O", 0.2756, 0.8006, 0.9064], ["O", 0.985, 0.4886, 0.9645], ["O", 0.3577, 0.4182, 0.7155], ["O", 0.0245, 0.0292, 0.7875], ["O", 0.8139, 0.3173, 0.8528], ["O", 0.9483, 0.8355, 0.6792], ["B", 0.3174, 0.9678, 0.7762], ["O", 0.8075, 0.5525, 0.849], ["Ti", 0.3506, 0.705, 0.9251], ["Ti", 0.5235, 0.4807, 0.7359], ["Ti", 0.3732, 0.9183, 0.7144], ["O", 0.6816, 0.3491, 0.9639], ["O", 0.1689, 0.5027, 0.9202], ["O", 0.7622, 0.0566, 0.8662], ["Ti", 0.7937, 0.4074, 0.8165], ["B", 0.7029, 0.7201, 0.7564], ["O", 0.4995, 0.8391, 0.71], ["B", 0.4404, 0.3293, 0.6495], ["O", 0.7654, 0.3115, 0.7432], ["O", 0.8815, 0.3669, 0.9155], ["O", 0.3934, 0.5921, 0.8958], ["O", 0.3255, 0.6781, 0.965]]}, "definitions": "The barrier for holes is the channel's valence edge less the insulator's, and that for electrons is the insulator's conduction edge less the channel's. By our own rule, the glass's valence edge passes over one filled level for every 20 anions, which in oxides usually puts it 0.2 to 0.7 eV under the highest, and with nitrogen can put it further. Its conduction edge passes over up to as many empty levels that are spread over fewer than ten atoms.", "run_times": ["r²SCAN and HSE06 on the channel's crystal (8 atoms): 8 s on 16 vCPUs (Intel Xeon).", "melt, quench and vibrations of the glass with PET-MAD, 6 runs (110 atoms): 1,914 to 2,860 s each on 4 vCPUs (AMD EPYC).", "r²SCAN relaxation of the glass in the DFT code, 6 runs (110 atoms): 242 to 987 s each on 16 vCPUs (AMD EPYC, Intel Xeon).", "levels of the glass in the DFT code, once with HSE06 and twice with dielectric-dependent PBE0, 6 runs (110 atoms): 272 to 730 s each on 16 vCPUs (AMD EPYC, Intel Xeon).", "melt and quench of the insulator on the channel with PET-MAD, 10 runs (290 atoms): 755 to 3,116 s each on 16 vCPUs (AMD EPYC, Intel Xeon).", "r²SCAN relaxation of the stack in the DFT code, 10 runs (386 atoms): 198 to 792 s each on 16 vCPUs (Intel Xeon)."]}